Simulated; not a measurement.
{"fragment": "CH3C(C)O", "formula": "C3H3O", "face": "Rh(111)", "about": "Part of a network of reactions for the thermal atomic layer deposition of Rh on itself. The slab was cut from the crystal at rev-vdW-DF2's lattice (a = 3.811 Å), and is 6.6 Å thick, with its lowest 50% of atoms held. In rev-vdW-DF2's tests of this slab with Cl, CO and an adatom, a finer k-mesh than the energies' moved an energy of adsorption by up to 0.01 eV (0.6%), a wider cell (where the site was the same) by 0.04 eV (2.1%), and more held layers by 0.06 eV (3.0%), where the percentages are of those energies' mean size. The clean slab has no moment in rev-vdW-DF2, but r²SCAN+rVV10 has a magnetic state that is 3 meV an atom lower, which isn't used.", "method": "Plane-wave PAW DFT. rev-vdW-DF2 made the structures and vibrations, from starts that learned potentials proposed, and r²SCAN+rVV10, optB88-vdW and RPBE are single points on those structures. optB88-vdW is close kin to rev-vdW-DF2, so their agreement shows little, and RPBE has no dispersion, so it binds large fragments too weakly. A star marks what is adsorbed. Each fragment is alone in its cell on a clean face, where a film that grows is crowded and rough. Energies are electronic, with no zero-point energy unless they say so. The slab is Rh64, with its lowest 32 atoms held, in a cell of 1.01 nm² by 25 Å, with a dipole correction. Its k-mesh is 2×2 shifted for structures and 3×3 shifted for energies, which are extrapolated from a Gaussian smearing of 0.2 eV. Each energy had a search for lower electronic states. rev-vdW-DF2's also tested for a magnet, and the other methods have spin only where it found one. Free molecules and solids were relaxed in rev-vdW-DF2 too, in cells and meshes of their own, and each method has one cutoff for them and the slab. Atoms count as bonded within 1.22 times the sum of their covalent radii plus 0.1 Å, and hollows of different stacking aren't told apart. Wavenumbers are with the slab held still, so by the reduced mass the stretch of a bond to one of its atoms is too low, by up to about half where that atom is much the lighter.", "search": "The learned potential PET-MAD relaxed 56 starts, which were made by docking it at random sites. It then tried 32 changes to the lowest. Another learned potential relaxed 96 more starts. DFT relaxed 5 of the proposed structures.", "known_errors": ["Against 9 binding energies of H, O and small molecules on Ru, Rh and Ir, derived from measurements, the mean absolute error was 0.33 eV (29% of the mean size) in rev-vdW-DF2, 0.49 (43%) in r²SCAN+rVV10, 0.33 (29%) in optB88-vdW and 0.29 (25%) in RPBE. In rev-vdW-DF2, all of them were too strong. RPBE's error is mostly that of NH₃ and two alkanes, which it binds too weakly or not at all. In rev-vdW-DF2, 7 differences between them of over 0.2 eV (0.61 on average) were 25% off, and 100% had the right sign. So rev-vdW-DF2 missed our pass mark (0.2 eV and 25%, with differences under 50% off and 85% right in sign). Trends between faces are barely tested. No measured case had a halogen, a precursor or a large ligand, or was on Mo or a compound.", "A random 75 early fragments were searched again, about three times as hard and from another seed. In rev-vdW-DF2 that found a state over 0.1 eV lower (3% of a mean formation energy) in 6 of them, by at most 0.8 eV. The larger ones among them had had about 50 to 65 starts on PET-MAD, where later ones have 112."], "first_starts_that_became_something_else_on_PET-MAD": {"cyclo[C(CH3)CO]*": 1}, "formation_energy_eV": {"reaction": "3 CH4(g) + H2O(g) → CH3C(C)O* + 5.5 H2(g)", "rev-vdW-DF2": 2.93, "r²SCAN+rVV10": 3.17, "optB88-vdW": 2.92, "RPBE": 4.21, "range": "1.29 eV, 39% of their mean size (0.25 eV without RPBE)", "signs": "agree"}, "in_rev-vdW-DF2": {"bonded": "C to 3 Rh; C to 1 Rh; O to 1 Rh", "bonds_to_the_slab_Å": {"C1–Rh(s)": [1.95, 2.0, 2.01], "C2–Rh(s)": [2.32], "O7–Rh(s)": [2.1]}, "own_bonds_Å": {"C1–C2": 1.46, "C2–C3": 1.5, "C3–H4": 1.1, "C3–H5": 1.1, "C3–H6": 1.1, "C2–O7": 1.31}, "bader_charge_e": -0.55, "bader_charges_e": {"C1": -0.37, "C2": 0.68, "C3": 0.03, "H4": 0.04, "H5": 0.03, "H6": 0.04, "O7": -1.0}, "work_function_eV": {"clean": 5.43, "with_it": 5.08}, "d_band_centre_of_the_bonded_atoms_when_clean_eV": -1.77, "largest_move_of_a_slab_atom_Å": 0.16, "wavenumbers_cm-1": "79 124 154 183 261 291 414 509 543 612 862 961 981 1188 1265 1340 1410 1416 2940 3004 3042", "poses_and_their_eV_above_it_on_the_structures_mesh": [["C to 3 Rh; C to 1 Rh; O to 1 Rh", 0.0], ["C to 3 Rh", 0.04]], "structure_Å": "C1 0.00 0.00 1.21; C2 0.62 -0.93 2.15; C3 1.44 -0.48 3.31; H4 2.33 -1.11 3.43; H5 1.74 0.57 3.20; H6 0.84 -0.57 4.23; O7 0.29 -2.20 2.10; Rh(s) -1.40 -0.64 0.01; Rh(s) 0.04 1.70 0.16; Rh(s) 1.47 -0.65 0.00; Rh(s) 0.05 -2.95 0.15"}, "run_times": ["a search for a fragment's poses with the learned potential PET-MAD (71 atoms): 174 s on 16 vCPUs (AMD EPYC).", "relaxations with a learned potential, and not DFT (71 atoms): 15 s on one shared H100.", "rev-vdW-DF2 relaxation of a slab, 6 runs (64 to 71 atoms): 27 to 202 s each on 16 vCPUs (AMD EPYC).", "rev-vdW-DF2 single point on a slab, with a search for lower electronic states, 4 runs (64 to 71 atoms): 18 to 408 s each on 16 vCPUs (AMD EPYC).", "r²SCAN+rVV10 single point on a slab, with a search for lower electronic states, 2 runs (64 to 71 atoms): 101 to 141 s each on 16 vCPUs (AMD EPYC).", "optB88-vdW single point on a slab, with a search for lower electronic states, 2 runs (64 to 71 atoms): 40 to 50 s each on 16 vCPUs (AMD EPYC).", "RPBE single point on a slab, with a search for lower electronic states, 2 runs (64 to 71 atoms): 29 to 40 s each on 16 vCPUs (AMD EPYC).", "rev-vdW-DF2 force constants of an adsorbate by finite differences in the DFT code, 2 runs (71 atoms): 317 to 341 s each on 16 vCPUs (AMD EPYC)."]}